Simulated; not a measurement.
{"formula": "Cs4Mn3SnCl12", "space_group": "Im-3m", "property": "altermagnetism and spin splitting", "method": {"name": "r²SCAN+U+rVV10 (U = 1.7 eV on Mn)", "program": "dft", "known_error": "Its classing of a given order agreed with a second analysis for all 137 antiferromagnets in our tests, so it is as sure as the calculated order and structure."}, "notes": ["In the calculated order, spins are opposed in all of the Mn–Mn pairs at 5.20 Å and in none at 7.35 Å. The real crystal's pattern can be another.", "The values leave out spin–orbit coupling.", "The remaining notes are on the crystal's structure and ground state.", "In our tests on five chlorides and bromides, the gap in r²SCAN with a U was up to 1.5 eV too narrow.", "With spin–orbit coupling a gap in r²SCAN+U+rVV10 is usually too narrow, so it needn't be nearer the real one than the gap without.", "r²SCAN+U+rVV10 can choose the wrong magnetic order, or give one to a crystal that really has none."], "caution": "The crystal's structure or ground state is in some doubt; see the notes after the results.", "structure": {"cell": {"a": 10.399}, "sites": [["Cs", "8c", 0.25, 0.25, 0.25], ["Mn", "6b", 0, 0.5, 0.5], ["Sn", "2a", 0, 0, 0], ["Cl", "12d", 0.25, 0, 0.5], ["Cl", "12e", 0.2638, 0, 0]], "relaxed_in": "r²SCAN+U+rVV10 (U = 1.7 eV on Mn)", "starting_structure": "a calculated one from the Alexandria database"}, "values": {"is_altermagnet": false, "largest_spin_moment_within_a_sphere_μB": 4.43}, "ground_state": {"method": "r²SCAN+U+rVV10", "program": "dft", "energy_above_hull_meV_per_atom": 15, "magnetic_order": "antiferromagnetic"}, "notes_on_the_results": {"notes": ["It isn't an altermagnet, since a translation takes one spin's atoms to the other's, which makes the two spins' bands the same at every k-point. None of the orders that were searched is one.", "The remaining notes are on the crystal's structure and ground state.", "The ground state's band edges weren't searched for again with spin–orbit coupling, so its gap with that may be too wide."]}}